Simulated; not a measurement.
{"property": "adsorption energy", "adsorbate": "AlCl3", "adsorbate_name": "aluminium trichloride", "adsorbate_formula": "AlCl3", "surface": "bare rutile GeO₂(110)", "series": ["Adsorption of the methylaluminium chlorides on bare rutile GeO₂(110), changing the number of Cl", "Adsorption of compounds of Al on bare rutile GeO₂(110), changing the ligands", "Adsorption of AlCl3 on the bare (110) faces of rutile oxides, changing the metal"], "definition": "The energy of the slab with one adsorbate, less those of the relaxed clean slab and the free adsorbate, so that a negative one means binding. It has no zero-point, thermal or spin–orbit term.", "method": "Plane-wave PAW DFT, with a dipole correction and Gaussian smearing of 0.01 eV, extrapolated to none. r²SCAN+rVV10 relaxed the slabs at a cutoff of 570 eV with the Γ point. rev-vdW-DF2, RPBE-D3, HSE06-D3 and ωB97M-V are self-consistent single points on those structures, at 510 eV (570 for ωB97M-V). D3 is the dftd3 library's, with zero damping for RPBE and Becke–Johnson damping for HSE06. The free adsorbate is in a box, at Γ. The DFT code's cutoffs are the middle of a smooth edge, and its single points have its search for lower electronic states. The slab's runs have no spin, and that with the adsorbate was tested for a magnetic state.", "slab": "The slab was cut from the bulk crystal, with 4 trilayers, of which the lowest 2 are held. Its back is bare and relaxed. Its cell has 96 O and 48 Ge, and one adsorbate on one side, which is 0.93 per nm².", "search": "The learned potential PET-MAD with D3 and another learned potential proposed poses from 208 starts and 48 further moves. DFT took a few steps in 10 trials, and went on to relax 3. The search was for the whole molecule, and didn't look for its reactions, whose products may lie much lower. Starts were put in contact, so a barrier may lie between the gas and a structure here.", "known_errors": "Against 25 measured energies of small molecules on bare MgO, TiO₂ and ZnO, r²SCAN+rVV10 passed our check. It missed them by 0.12 eV on average (20% of their mean), always binding too strongly, and changes between like cases by 0.08 eV (23%). The other methods' errors in the energies were 9% in rev-vdW-DF2, 17% in RPBE-D3, 24% in HSE06-D3 and 19% in ωB97M-V. None of those adsorbates had Al or Cl, so this case counts as unchecked. In 76 adsorptions of molecules on silicon and, less often, its oxide and nitride, mostly weak ones, the mean differences from our values corrected to CCSD(T) were 8% (0.05 eV) for r²SCAN+rVV10, 10% for rev-vdW-DF2, 12% for ωB97M-V, 15% for RPBE-D3 and 17% for HSE06-D3. In 70 random cases, two searches that were at least as thorough as this one differed by over 0.05 eV in five (by up to 1.2 eV, or about 50%), and in a sixth only one of them found a minimum with the molecule whole. So a lower structure is missed in a few per cent or more. In 25 cases, 1.3 to 2 times the area moved the energy by 0.02 eV on average (1%), and 0.19 at most. In 27 cases on nine crystalline faces, a slab half as thick again moved it by 0.01 eV on average (1%) and 0.08 at most, but on rutile TiO₂(110) the thickness moved it by up to 0.3 eV (12%).", "notes": ["Binding on this face changes with the number of layers. On the bare slab, split water is bound about 0.1 eV (7%) more weakly than with five or six.", "The energies count from a single molecule, but its vapour can be largely dimers or larger clusters, from which it would bind less strongly."], "adsorption_energy_eV": {"r²SCAN+rVV10": -2.7, "rev-vdW-DF2": -2.29, "RPBE-D3": -2.0, "HSE06-D3": -2.82, "ωB97M-V": -2.79}, "agreement": "The 5 functionals agree on the sign. They span 0.82 eV, or 30% of r²SCAN+rVV10's value.", "the_same_from_half_of_Al2Cl6_eV": {"r²SCAN+rVV10": -1.98, "rev-vdW-DF2": -1.65, "RPBE-D3": -1.43, "HSE06-D3": -2.11, "ωB97M-V": -2.11}, "log10_of_the_desorption_rate_per_s": {"about": "Only an estimate, which takes the binding energy for the barrier. Its prefactor of 1e16 per second is assumed, and could be off by two or three powers of ten. Each 0.1 eV of error in the energy is about another, and r²SCAN+rVV10 mostly binds too strongly, so the true rate is probably higher, and may lie outside the range. A reaction may come first.", "150 °C": {"r²SCAN+rVV10": -16, "range_over_the_functionals": [-18, -8]}, "300 °C": {"r²SCAN+rVV10": -8, "range_over_the_functionals": [-9, -2]}}, "in_r²SCAN+rVV10": {"geometry": {"about": "A bond here is a distance within 0.4 Å of the sum of two covalent radii, or 0.3 Å with H.", "binding": "Its Al is bonded to 2 O of the surface; 2 of its Cl are each bonded to 1 Ge of the surface.", "bonds_to_the_surface": {"adsorbate Al (which had bonds to 3 Cl) to surface O (which had bonds to 2 Ge)": {"ang": [1.94, 1.94], "bond_index_ICOBI": [0.41, 0.41]}, "adsorbate Cl (which had bonds to 1 Al) to surface Ge (which had bonds to 5 O)": {"ang": [2.35, 2.35], "bond_index_ICOBI": [0.54, 0.54]}}, "height_of_its_lowest_Al_over_the_outermost_O_ang": 1.0, "its_most_changed_bonds_free_and_adsorbed_ang": {"Al–Cl": [[2.066, 2.374], [2.066, 2.374], [2.066, 2.087]]}, "angles_free_and_adsorbed_deg": {"at its bonded Al": [[120.0, 120.0, 120.0], [82.4, 103.7, 103.7]]}, "largest_move_in_the_slab_but_for_H_ang": {"Ge": 0.32}, "shortest_distance_to_its_periodic_images_ang": 8.17}, "parts_of_the_energy_eV": {"straining_the_slab": 2.18, "straining_the_adsorbate": 3.0, "joining_the_two_in_those_shapes": -7.88}, "rVV10's_term_within_the_whole_eV": -0.54, "bader_charges_e": {"net_on_the_adsorbate's_atoms": 0.41, "at_its_closest_bonds_before_and_after": {"adsorbate Al (which had bonds to 3 Cl)": [2.44, 2.53], "surface O (which had bonds to 2 Ge)": [-1.23, -1.39], "adsorbate Cl (which had bonds to 1 Al)": [-0.81, -0.66], "surface Ge (which had bonds to 5 O)": [2.53, 2.5]}}, "dipole_of_the_free_adsorbate_debye": 0.0, "shift_of_the_vacuum_level_on_adsorption_eV": 0.39, "vibrations": {"about": "Harmonic and unscaled. The slab is fixed but for atoms bonded to the adsorbate (unless 6.5 or more times as heavy as their partner), so some modes are partly the slab's. The zero-point change is with all of it fixed. The adsorbed list has only modes with over 12% of their kinetic energy on the adsorbate, so it may lack the Al–O stretching against the surface, in which mostly the slab's lighter atom moves. Modes against the surface are rough, and those under 100 cm⁻¹ aren't listed.", "free_per_cm": [626, 624, 385, 200, 146, 145], "adsorbed_per_cm": [604, 552, 434, 361, 329, 316, 276, 249, 232, 226, 194, 191, 185, 132, 131], "change_of_zero_point_energy_on_adsorption_eV": 0.04}, "other_relaxed_structures": [{"binding": "Its Al is bonded to 1 O of the surface; 1 of its Cl is bonded to 1 Ge of the surface.", "closest_bonds": ["adsorbate Al (which had bonds to 3 Cl) to surface O (which had bonds to 2 Ge), 1.82 Å", "adsorbate Cl (which had bonds to 1 Al) to surface Ge (which had bonds to 5 O), 2.38 Å"], "energy_from_the_same_zero_eV": -2.4}], "structure": {"about": "In Å, from the slab's nearest atom, with z along the outward normal.", "cell_ang": [[10.619, 0.0, 0.0], [3.333, 10.083, 0.0], [0.0, 0.0, 33.0]], "adsorbate": ["Al 1.64 -0.06 1.03", "Cl 1.20 0.54 2.98", "Cl 1.42 -2.42 1.11", "Cl 3.95 -0.59 1.11"], "nearest_atoms_of_the_slab": ["O 0.00 0.00 0.00", "O 2.09 1.51 0.00", "Ge 1.64 -2.54 -1.23", "Ge 4.00 -0.84 -1.23", "O 2.10 -0.70 -1.21", "Ge 0.95 0.89 -1.33", "O 4.48 0.99 -1.26", "O -0.25 -2.43 -1.26", "O 1.11 -4.35 -1.15", "O 5.87 -0.91 -1.15", "O 3.50 -2.63 -1.20", "O 3.45 -5.04 0.04", "O 5.80 -3.35 0.04", "Ge -1.33 -0.89 -1.04", "Ge 3.35 2.49 -1.04", "O -0.15 2.41 -1.17", "Ge 6.33 0.84 -1.44", "Ge -0.69 -4.23 -1.44"]}}, "orbital_levels_from_the_vacuum_eV": {"about": "A thin slab's edges differ from a thick crystal's, and may be those of either face. An empty level within 1.2 eV of the vacuum is left out.", "r²SCAN+rVV10": {"clean_slab_over_the_whole_zone": {"highest_filled": -8.26, "lowest_empty": -5.97}, "free_adsorbate": {"highest_filled": -8.32, "lowest_empty": -1.8}, "with_the_adsorbate_on_the_mesh": {"highest_filled": -8.43, "lowest_empty": -6.3, "shares_of_those_on_the_adsorbate": [0.95, 0.01]}}, "HSE06": {"clean_slab_over_the_whole_zone": {"highest_filled": -9.12, "lowest_empty": -5.63}, "free_adsorbate": {"highest_filled": -9.01, "lowest_empty": -1.85}, "with_the_adsorbate_on_the_mesh": {"highest_filled": -9.08, "lowest_empty": -5.97, "shares_of_those_on_the_adsorbate": [0.96, 0.01]}}}, "runs_below": "They are those on the slab with its adsorbate, and any that ran out of memory. The references' had like inputs, and are left out with their warnings. The first steps were stopped after six on purpose, which the DFT code can call a failure.", "run_times": ["relaxations with a learned potential, and not DFT (148 atoms): 21 s on one shared H100.", "search for poses with the learned potential PET-MAD-S 1.6.0 and D3 (148 atoms): 1,241 s on 16 vCPUs (Intel Xeon).", "r²SCAN+rVV10 first steps from several poses in the DFT code, 3 runs (148 atoms): 133 to 295 s each on 8 vCPUs (AMD EPYC).", "r²SCAN+rVV10 relaxation, 2 runs (148 atoms): 181 to 191 s each on 8 vCPUs (Intel Xeon).", "r²SCAN+rVV10 forces at displaced structures, for vibrations, in the DFT code (148 atoms): 1,481 s on 8 vCPUs (AMD EPYC).", "r²SCAN+rVV10 single point, 2 runs (148 atoms): 136 to 223 s each on 8 vCPUs (AMD EPYC).", "rev-vdW-DF2 and RPBE single points (148 atoms): 36 s on 8 vCPUs (AMD EPYC).", "HSE06 single point (148 atoms): 1,106 s on 8 vCPUs (Intel Xeon).", "ωB97M-V single point (148 atoms): 2,267 s on 8 vCPUs (Intel Xeon)."]}